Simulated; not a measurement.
{"formula": "C14H14N4O6", "space_group": "P-1", "property": "band gap under pressure", "method": {"name": "r²SCAN+rVV10, from cells of slightly less and more volume with the shape and atoms relaxed, at 0 K", "program": "dft", "known_error": "In our tests of r²SCAN on nine mostly stiff crystals without moments, the gap's dE/d ln V was on average 1.0 eV from the measured one and its dE/dP 7 meV per GPa, though a soft crystal's error per GPa can be many times that."}, "caution": "Some of these results are doubtful; see the notes after them.", "structure": {"cell": {"a": 6.405, "b": 6.596, "c": 8.953, "alpha": 89.12, "beta": 85.43, "gamma": 64.46}, "sites": [["C", "2i", 0.0415, 0.161, 0.2564], ["C", "2i", 0.0273, 0.5822, 0.5394], ["C", "2i", 0.0989, 0.3132, 0.3265], ["C", "2i", 0.137, 0.8815, 0.6749], ["C", "2i", 0.2562, 0.7705, 0.5419], ["C", "2i", 0.4, 0.3506, -0.0048], ["C", "2i", 0.5085, 0.5723, 0.144], ["H", "2i", 0.1292, 0.0782, 0.1509], ["H", "2i", 0.2395, 0.3507, 0.2805], ["H", "2i", 0.2142, 0.4604, 1.0202], ["H", "2i", 0.3267, 0.6881, 0.1743], ["H", "2i", 0.3969, 0.8029, 0.4893], ["H", "2i", 0.4222, 0.1786, -0.02], ["H", "2i", 0.3898, 0.4361, 0.7622], ["O", "2i", 0.09, 0.142, 0.8576], ["O", "2i", 0.3618, 0.0748, 0.6791], ["O", "2i", 0.525, 0.3524, 0.1197], ["N", "2i", 0.2019, 0.6233, 0.4755], ["N", "2i", 0.2012, 0.0433, 0.7422]], "relaxed_in": "r²SCAN+rVV10", "starting_structure": "a measured one from the Crystallography Open Database"}, "values": {"gap_slope_with_pressure_meV_per_GPa": null, "gap_slope_with_log_volume_eV": null, "least_direct_gap_slope_with_log_volume_eV": null, "hydrostatic_bulk_modulus_GPa": null}, "ground_state": {"method": "r²SCAN+rVV10", "program": "dft", "energy_above_hull_meV_per_atom": 429, "band_gap_eV": 1.49, "magnetic_order": "none"}, "notes_on_the_results": {"notes": ["Under pressure the cell's shape doesn't follow smoothly, so the numbers that follow may be far off, and don't count as results. With 2% less and more volume (steps of 0.02 in ln V), and the shape and atoms relaxed, the pressure changes by +0.29 and −0.25 GPa, which is a bulk modulus of 13.5 GPa. Each 1% of volume changes a by 0.29%, b by 0.26% and c by 0.28%, and the angles too. The r²SCAN+rVV10 gap changes by −28 meV when squeezed and by +28 meV when stretched, so dE/d ln V is 1.39 eV and dE/dP is −103.2 meV per GPa. The least direct gap changes by −25 meV when squeezed and by +26 meV when stretched, so its dE/d ln V is 1.27 eV and its dE/dP is −94.2 meV per GPa.", "The remaining notes are on the crystal's structure and ground state.", "Its volume ends 7% smaller than in the measured structure from which it began. The calculation leaves out thermal and zero-point expansion.", "In our tests on crystals of molecules, so narrow a gap in r²SCAN+rVV10 was typically 25 to 40% narrower than HSE06's, which may itself be too narrow."]}, "run_times": {"this_property": ["r²SCAN+rVV10 relaxation in a fixed cell, 11 runs (38 atoms, 144 k-points): from 20 s (1 step) to 2.3 min (9 steps) on 16 vCPUs, summing to 13 min.", "r²SCAN+rVV10 single point with band energies, 3 runs (38 atoms, 32 k-points): from 10 s to 27 s (both of those: bands at 95 k-points) on 16 vCPUs, summing to 63 s.", "Together these used 3.8 vCPU-hours."]}}